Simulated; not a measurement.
{"formula": "Ag5Cu2F12", "space_group": "C2/m", "property": "relaxed structure and formation energy", "method": {"name": "r²SCAN", "program": "dft", "known_error": "On oxides and halides in our tests, it missed measured formation enthalpies by 0.07 eV per atom and volumes by 1% on average. Its competing phases and elements may have used any of our builds. Put on one zero, their energies agreed within 0.13 meV per atom in nine of ten, but about one magnetic run in fifty ended in another state."}, "notes": ["The hull is built from a list of measured and predicted phases of these elements, in the same method. Most of those were relaxed by a learned potential and then loosely by DFT, which in a few left the potential's cell as it was.", "In our tests the cohesive energies of 22 transition metals missed by 0.4 eV per atom on average, and a compound carries its elements' errors in proportion.", "The states at the Fermi level are averaged over about 0.1 eV.", "A label such as Ag1 counts that element's sites, in the structure's order.", "The formation energy is relative to fcc Ag, fcc Cu and F₂ molecules.", "Our list of phases has no other structure of this formula, so none was compared.", "Without a U, r²SCAN can turn an insulating oxide or halide with moments into a metal.", "r²SCAN can give a metal moments that are too large, or that the real one lacks, and can choose the wrong order."], "caution": "Some of these results are doubtful; see the notes after them.", "values": {"formation_energy_eV_per_atom": -1.446, "energy_above_hull_meV_per_atom": 29, "cohesive_energy_eV_per_atom": 3.17, "band_gap_eV": 0.0, "states_at_fermi_level_per_eV_per_atom": 0.35, "unenhanced_sommerfeld_coefficient_mJ_per_K2_per_mol_of_atoms": 0.83, "density_g_per_cm3": 5.74, "volume_Å3_per_atom": 13.61, "magnetic_order": "ferromagnetic", "kind_of_order_is_decided_in_this_method": false, "net_moment_μB_per_formula_unit": 3.82, "dimensions_of_bonding": 3, "is_polar": false, "nearest_neighbours_Å": {"Cu–F": 1.88, "Ag–F": 2.1}, "neighbours": {"Ag1": "6 F (4 at 2.10 and 2 at 2.35 Å) [AgF₆ octahedron, uneven bonds, angles 84 to 96°]", "Ag2 and Ag3": "7 F at 2.33 to 2.60 Å and 1 Ag at 3.13 Å", "Cu": "6 F (2 at 1.88, 2 at 1.96 and 2 at 1.99 Å) [CuF₆ octahedron, angles 79 to 100°]", "F1": "2 Cu at 1.96 Å (101° apart) and 1 Ag at 2.35 Å", "F2": "2 Cu at 1.99 Å (99° apart) and 2 Ag at 2.43 and 2.53 Å", "F3": "4 Ag (1 at 2.10 and 3 at 2.36 to 2.46 Å)", "F4": "1 Cu at 1.88 Å and 3 Ag (1 at 2.33, 1 at 2.49 and 1 at 2.60 Å)"}, "shortest_distances_of_other_pairs_Å": {"Cu–Cu": 3.03, "Ag–Cu": 3.46}, "lowest_mixture_of_other_formulas": [{"formula": "Ag3CuF6", "space_group": "P2_1/c", "share_of_atoms": 0.526, "formation_energy_eV_per_atom": -1.444, "structure_is_from": "OQMD"}, {"formula": "Ag3CuF8", "space_group": "R-3m", "share_of_atoms": 0.421, "formation_energy_eV_per_atom": -1.467, "structure_is_by_analogy": true}, {"formula": "CuF2", "space_group": "P2_1/c", "share_of_atoms": 0.053, "formation_energy_eV_per_atom": -1.833, "structure_is_from": "the Materials Project"}], "energy_above_that_mixture_meV_per_atom": 29}, "structure": {"cell": {"a": 12.457, "b": 6.051, "c": 7.192, "beta": 107.42}, "sites": [["Ag", "2a", 0, 0, 0], ["Ag", "4i", 0.3017, 0, 0.6803], ["Ag", "4i", 0.2996, 0, 0.1144], ["Cu", "4h", 0, 0.25, 0.5], ["F", "4i", 0.0041, 0, 0.3282], ["F", "4i", 0.4963, 0, 0.6787], ["F", "8j", 0.131, 0.2329, 0.0586], ["F", "8j", 0.1577, 0.261, 0.5911]], "relaxed_in": "r²SCAN", "before_relaxation": {"source": "a calculated one from the Alexandria database", "space_group": "C2/m", "cell": {"a": 12.511, "b": 6.175, "c": 7.403, "beta": 106.6}, "sites": [["Ag", "2a", 0, 0, 0], ["Ag", "4i", 0.3007, 0, 0.6815], ["Ag", "4i", 0.3063, 0, 0.122], ["Cu", "4h", 0, 0.2471, 0.5], ["F", "4i", 0.0109, 0, 0.3308], ["F", "4i", 0.4892, 0, 0.6721], ["F", "8j", 0.1322, 0.2339, 0.0528], ["F", "8j", 0.1599, 0.26, 0.6028]]}}, "notes_on_the_results": {"notes": ["DFT reaches this structure both by itself and after a learned potential has taken the relaxation's first steps. No distortion of lower symmetry was looked for, except any that an order of spins or orbitals brings, so the crystal may be unstable against one.", "Through its 6 F, Ag1 shares edges with 2 Ag, and corners with 8 Ag (Ag–F–Ag 132 to 138°) and 4 Cu. Through its 7 F, Ag2 shares edges with 6 Ag and 2 Cu, and corners with 3 Ag and 2 Cu. Through its 7 F, Ag3 shares edges with 7 Ag and 2 Cu, and corners with 3 Ag. Through its 6 F, Cu shares edges with 4 Ag and 2 Cu, and corners with 4 Ag.", "The magnetic order is undecided, since the lowest states are too close to rank with confidence."]}, "run_times": {"relaxation_and_ground_state": ["The learned potential PET-MAD, first guess at the structure, which DFT may not use (19 atoms): 19 s on 4 vCPUs (AMD EPYC).", "r²SCAN single point, 2 runs (19 atoms, spin-polarised): 29 s (48 k-points) and 35 s (36 k-points) on 4 vCPUs (AMD EPYC).", "r²SCAN single point, 18 runs: from 8 s (19 atoms, 120 k-points, light settings) to 67 s (38 atoms, 168 k-points, spin-polarised) on 16 vCPUs (AMD EPYC), summing to 7.7 min.", "r²SCAN relaxation, 3 runs (spin-polarised): from 22 s (19 atoms, 72 k-points, 6 steps) to 2.9 min (38 atoms, 90 k-points, 6 steps) on 16 vCPUs (AMD EPYC), summing to 4.5 min.", "r²SCAN single point, with its SCF unconverged (38 atoms, 64 k-points, spin-polarised, light settings): 9.7 min on 16 vCPUs (AMD EPYC).", "r²SCAN single point (38 atoms, 64 k-points, spin-polarised, light settings): 7.8 min on 32 vCPUs (AMD EPYC).", "r²SCAN single point (38 atoms, 168 k-points, spin-polarised): 6.3 min on 16 vCPUs (AMD EPYC).", "r²SCAN single point with band energies, 3 runs (19 atoms, 336 k-points, spin-polarised): from 32 s (bands at 17 k-points) to 70 s (bands at 283 k-points) on 16 vCPUs (AMD EPYC), summing to 2.4 min.", "Together these used 12 vCPU-hours."]}}